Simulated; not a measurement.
{"formula": "MgZnSe2", "space_group": "Cm", "property": "dielectric response", "method": {"name": "r²SCAN perturbation theory for the field, and r²SCAN+rVV10 finite displacements for the vibrations, at 0 K", "program": "dft", "known_error": "In our tests against measurements, in r²SCAN, electronic permittivities of main-group and closed-shell compounds were typically 4% too high (65 crystals), and static ones under 20 were 4% off (85, mostly measured at room temperature)."}, "notes": ["The indices and the reflectance, at normal incidence, hold well below the gap and above the vibrations, and the polarisability is by Clausius and Mossotti's relation. A single permittivity is a mean over directions, and the single index and the reflectance follow from the mean electronic permittivity. The principal indices are listed lowest first, and the birefringence is their spread.", "Tensors have x along a and y in the plane of a and b, and a Born tensor is that of the atom at its site's listed position, with a row for each direction of the field. An element's sites are numbered in the structure's order.", "The listed frequencies are harmonic, at Γ and transverse, with each degenerate set given once. Stability away from Γ wasn't calculated.", "The static permittivity is for a cell that keeps its shape, so it leaves out any part from a piezoelectric strain.", "The remaining notes are on the crystal's structure and ground state.", "The gap in r²SCAN+rVV10 is typically 20 to 30% too narrow, by our tests."], "structure": {"cell": {"a": 13.558, "b": 4.078, "c": 7.106, "beta": 99.82}, "sites": [["Mg", "2a", 0, 0, 0], ["Mg", "2a", 0.2461, 0, 0.7402], ["Zn", "2a", 0.4944, 0, 0.492], ["Zn", "2a", 0.7483, 0, 0.2495], ["Se", "2a", 0.1913, 0, 0.0683], ["Se", "2a", 0.4371, 0, 0.8005], ["Se", "2a", 0.6781, 0, 0.5452], ["Se", "2a", 0.932, 0, 0.3161]], "relaxed_in": "r²SCAN+rVV10", "starting_structure": "a calculated one from the Alexandria database"}, "values": {"static_permittivity": 7.91, "electronic_permittivity": 5.19, "ionic_permittivity": 2.72, "refractive_index": 2.28, "principal_refractive_indices": [2.262, 2.28, 2.295], "birefringence": 0.032, "reflectance_below_the_gap": 0.152, "electronic_polarisability_Å3_per_formula_unit": 13.5, "static_permittivity_tensor": [[7.88, 0, -0.02], [0, 8.07, 0], [-0.02, 0, 7.78]], "electronic_permittivity_tensor": [[5.2, 0, -0.01], [0, 5.27, 0], [-0.01, 0, 5.12]], "born_charges_e": [{"site": "Mg1", "mean": 1.92, "tensor": [[1.9, 0, -0.09], [0, 1.79, 0], [0.15, 0, 2.07]]}, {"site": "Mg2", "mean": 1.92, "tensor": [[1.88, 0, 0.19], [0, 1.8, 0], [-0.06, 0, 2.08]]}, {"site": "Zn1", "mean": 2.02, "tensor": [[2.03, 0, 0.1], [0, 2.16, 0], [-0.13, 0, 1.88]]}, {"site": "Zn2", "mean": 2.01, "tensor": [[2.06, 0, -0.19], [0, 2.14, 0], [0.03, 0, 1.85]]}, {"site": "Se1", "mean": -2.01, "tensor": [[-1.83, 0, -0.01], [0, -2.21, 0], [-0.09, 0, -1.98]]}, {"site": "Se2", "mean": -1.96, "tensor": [[-1.95, 0, 0.02], [0, -1.8, 0], [0.05, 0, -2.14]]}, {"site": "Se3", "mean": -1.94, "tensor": [[-2.12, 0, 0], [0, -1.75, 0], [0.08, 0, -1.95]]}, {"site": "Se4", "mean": -1.97, "tensor": [[-1.96, 0, -0.01], [0, -2.14, 0], [-0.05, 0, -1.8]]}], "infrared_active_frequencies_cm-1": [53, 54, 68, 70, 93, 94, 159, 160, 176, 196, 199, 202, 205, 209, 212, 282, 284, 286, 289, 301, 309], "permittivity_that_each_adds": [0.0, 0.0, 0.02, 0.01, 0.04, 0.01, 0.01, 0.01, 0.01, 0.44, 0.09, 0.41, 0.01, 0.4, 0.05, 0.35, 0.09, 0.29, 0.07, 0.39, 0.01], "other_optical_frequencies_cm-1": [], "highest_polar_longitudinal_frequency_cm-1": 340}, "ground_state": {"method": "r²SCAN+rVV10", "program": "dft", "energy_above_hull_meV_per_atom": 26, "magnetic_order": "none"}, "notes_on_the_results": {"notes": ["Of the 2.72 that the ions add to the mean permittivity, 0.44 comes from the vibration at 196 cm⁻¹ (kinetic energy 51% Se and 49% Zn), 0.41 from that at 202 cm⁻¹ (57% Zn and 42% Se) and 0.40 from that at 209 cm⁻¹ (57% Se and 43% Zn). The polar vibrations' mean frequency, weighted by what each adds and taken over inverse squares, is 230 cm⁻¹. That leaves out those under 160 cm⁻¹, which together add only 0.09.", "The lowest optical vibration's kinetic energy is 60% Se and 30% Zn, and the highest one's 89% Mg."]}, "run_times": {"this_property": ["r²SCAN+rVV10 finite-difference Γ-point phonons with their ground state (8 atoms, 80 k-points): 85 s on 16 vCPUs (AMD EPYC).", "r²SCAN DFPT permittivity and Born charges with their ground state (8 atoms, 80 k-points, 80-point k-mesh for the density and further k-points of its own for the field's response): 27 s on 16 vCPUs (AMD EPYC).", "Together these used 30 vCPU-minutes."]}}